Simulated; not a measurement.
{"formula": "TiRh", "space_group": "P4/mmm", "property": "the elastic constants, and the bulk, shear and Young's moduli, in HSE06+D3", "method": {"name": "small strains in HSE06, starting from the crystal as relaxed in HSE06+D3", "program": "dft", "run_in": "HSE06+D3", "in_general": "The crystal is relaxed in HSE06, with D3 dispersion if its ground state is in HSE06+D3 or has layers, chains or molecules, and strained slightly along each independent direction, in its magnetic order. Each cell's atoms are relaxed on a coarse k-mesh, and r²SCAN's change of stress on a fine one corrects for that, except in magnetic, correlated or nearly gapless insulators. The moduli are Hill's means at 0 K. The DFT code relaxes the crystal and each strained cell's atoms, and gives the stresses. Our own scripts combine them and fit the constants.", "caveats": ["Those differ slightly, which adds to the error of any difference between the runs, and can by itself fail a check."]}, "caution": "Some of these results are doubtful; see the notes after them.", "values": {"bulk_modulus_in_HSE06+D3_in_GPa": null, "shear_modulus_in_HSE06+D3_in_GPa": null, "Young's_modulus_in_HSE06+D3_in_GPa": null}, "structure": {"cell": {"a": 2.885, "c": 3.348}, "sites": [["Ti", "1a", 0, 0, 0], ["Rh", "1d", 0.5, 0.5, 0.5]], "relaxed_in": "HSE06+D3", "starting_structure": "a calculated one from the Materials Project"}, "notes_on_the_results": {"notes": ["There are no reliable elastic constants in HSE06+D3. A strained cell lies 1.0 meV per atom higher than it would if its stress were linear in the strain, so the stresses give no reliable elastic constants. That can happen where a strain lets an open shell's orbitals or spins settle into another state, or where the crystal is near an instability.", "A linear fit to the stresses all the same gives, in GPa, C₁₁ = 272, C₁₂ = 258, C₁₃ = 184, C₃₃ = 345, C₄₄ = 67.4, C₆₆ = 73.4 (atoms relaxed under strains of about 2%, x along a and y in the plane of a and b). Hill's mean of those gives a bulk modulus of 238 GPa and a shear modulus of 42.4 GPa. These numbers may be far off, and don't count as results."]}, "run_times": {"this_calculation": ["r²SCAN+rVV10 relaxation in a fixed cell for the elastic constants, 10 runs (4 atoms, 6,875 k-points, spin-polarised, 1 step): 14 to 59 s each on 16 vCPUs (AMD EPYC), summing to 5.7 min.", "HSE06+D3 relaxation in a fixed cell for the elastic constants, 5 runs (4 atoms, 432 k-points, spin-polarised, 1 step): 2.8 to 5.7 min each on 16 vCPUs, summing to 21 min.", "r²SCAN+rVV10 single point for the elastic constants, 14 runs (4 atoms, spin-polarised): from 7 s to 19 s (both of those: 432 k-points) on 4 vCPUs, summing to 2.9 min.", "r²SCAN+rVV10 single point for the elastic constants, 4 runs (4 atoms, 1,014 k-points, spin-polarised): 7 to 8 s each on 16 vCPUs (AMD EPYC), summing to 30 s.", "r²SCAN+rVV10 single point for the elastic constants, 10 runs (4 atoms, 6,875 k-points, spin-polarised): 13 to 73 s each on 16 vCPUs, summing to 6.5 min.", "HSE06+D3 single point for the elastic constants, 4 runs (4 atoms, 1,014 k-points, spin-polarised): 8.4 to 21 min each on 16 vCPUs (AMD EPYC), summing to 51 min.", "Together these used 23 vCPU-hours."]}}